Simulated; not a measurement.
{"fragment": "SiH3SiH2SiH2", "formula": "Si3H7", "covered_by": "Me-amd*, 4 in the cell, or 2.7 a nm²", "abbreviations": {"Me-amd": "N,N'-dimethylacetamidinate, C4H9N2"}, "face": "CoSi₂(111)", "about": "Part of a network of reactions for the thermal atomic layer deposition of CoSi2 on itself. The slab was cut from the crystal at rev-vdW-DF2's lattice (a = 5.349 Å), and is 10.7 Å thick, with its lowest 50% of atoms held and Si outermost. In rev-vdW-DF2 it had the lowest surface energy of 18 endings of 9 low-index faces that aren't polar, each in its smallest cell, at chemical potentials midway between those of the film's equilibria with its two neighbouring solids. In rev-vdW-DF2's tests of this slab with Cl, CO and an adatom, a finer k-mesh than the energies' moved an energy of adsorption by up to 0.02 eV (1.6%), a wider cell (where the site was the same) by 0.01 eV (1.2%), and more held layers by 0.09 eV (7.5%), where the percentages are of those energies' mean size.", "method": "Plane-wave PAW DFT in our DFT code. rev-vdW-DF2 made the structures and vibrations, from starts that learned potentials proposed, and r²SCAN+rVV10, optB88-vdW and RPBE are single points on those structures. optB88-vdW is close kin to rev-vdW-DF2, so their agreement shows little. RPBE has no dispersion, so it binds large fragments too weakly, to the slab and to each other. A star marks what is adsorbed. Energies are electronic, with no zero-point energy unless they say so. PET-MAD ran with D3 dispersion. The slab is Co48Si96, with its lowest 72 atoms held, in a cell of 1.49 nm² by 30 Å, with a dipole correction. Its k-mesh is 2×2 shifted for structures and 3×3 shifted for energies, which are extrapolated from a Gaussian smearing of 0.2 eV. Each energy had a search for lower electronic states. rev-vdW-DF2's also tested for a magnet, and the other methods have spin only where it found one. In a bond or a structure the slab's atoms are marked (s) and the layer's (l), and z is from the slab's highest atom under the layer alone. Atoms count as bonded within 1.22 times the sum of their covalent radii plus 0.1 Å, and hollows of different stacking aren't told apart. Wavenumbers are with the slab held still, so by the reduced mass the stretch of a bond to one of its atoms is too low, by up to about half where that atom is much the lighter. The layer is held still too, so the stretch of a heavy atom's bond to one of its light atoms can be several times too low. The layer's copies are spectators, and whatever the equation names is added to them. Every structure has that same count, which stay whole on the slab but are arranged anew, and its energy is taken against the layer alone, as its own search arranged it, which needn't be the lowest way. What is added can squeeze the spectators into the rest of a small cell, which can cost more than on a wide face at this coverage. Only a metal atom that is added, bare or in a complex, may bond to spectators, and not if one of its ligands is their like. Any other bond to one counts as another species, and so as another step. Whether such a layer would form, or last at a process's temperature, isn't tested here.", "the_layer_alone_in_rev-vdW-DF2": {"copies_by_their_bonds": {"N to 1 Co; N to 1 Si": 3, "N to 1 Co and 1 Si; N to 1 Si": 1}}, "known_errors": ["Against 9 binding energies of H, O and small molecules on Ru, Rh and Ir, derived from measurements, the mean absolute error was 0.33 eV (29% of the mean size) in rev-vdW-DF2, 0.49 (43%) in r²SCAN+rVV10, 0.33 (29%) in optB88-vdW and 0.29 (25%) in RPBE. In rev-vdW-DF2, all of them were too strong. RPBE's error is mostly that of NH₃ and two alkanes, which it binds too weakly or not at all. In rev-vdW-DF2, 7 differences between them of over 0.2 eV (0.61 on average) were 25% off, and 100% had the right sign. So rev-vdW-DF2 missed our pass mark (0.2 eV and 25%, with differences under 50% off and 85% right in sign). Trends between faces are barely tested. No measured case had a halogen, a precursor or a large ligand, or was on Mo or a compound.", "That check is of clean faces. Among spectators only two values were checked, water's binding among O on Ru and CO's barrier to burning among O on Rh (with 0.44 of a layer, against the measured 0.5), and the mean absolute error was 0.18 eV (20% of the mean size) in rev-vdW-DF2, 0.33 (37%) in r²SCAN+rVV10, 0.18 (21%) in optB88-vdW and 0.27 (30%) in RPBE. These are too few for a pass.", "A lower arrangement may exist. A fragment that is no step's reactant has seldom had such a start.", "Of 161 random states and tops on covered faces, a search twice as long from another seed found one lower by over 0.1 eV for 29 (18%), by 1.12 eV at most, and only a higher one for 25. It found one for 1 of the 2 that had none.", "In 14 random cases with no spin in the narrower cells, VASP's r²SCAN+rVV10 gave the saddles' heights over their two ends within 0.008 eV of this program's on average (1.0% of their mean size), and 0.04 eV at worst."], "search": "The learned potential PET-MAD relaxed 68 starts, and then 32 changes to the lowest. Some were set aside, as it broke up (5 starts); it bonded to a spectator (1 start). Another learned potential relaxed the lowest again. DFT relaxed 4 of the proposed structures.", "reaction": "3 SiH4(g) → SiH3SiH2SiH2* + 2.5 H2(g)", "its_energy_eV": {"covered": {"rev-vdW-DF2": -0.89, "r²SCAN+rVV10": -0.78, "optB88-vdW": -1.0, "RPBE": 0.48, "range": "1.48 eV, 188% of their mean size (0.22 eV without RPBE)", "signs": "differ, but only by RPBE's"}, "clean": {"rev-vdW-DF2": -1.04, "r²SCAN+rVV10": -1.11, "optB88-vdW": -0.97, "RPBE": -0.09}}, "rise_from_the_clean_face_eV": {"rev-vdW-DF2": 0.15, "r²SCAN+rVV10": 0.34, "optB88-vdW": -0.03, "RPBE": 0.56, "range": "0.59 eV, 219% of their mean size (0.37 eV without RPBE)", "signs": "too near zero to tell"}, "in_rev-vdW-DF2": {"bonded": "Si to 1 Co and 2 Si", "bonded_on_the_clean_face": "Si to 1 Co and 2 Si", "bonds_to_the_slab_Å": {"Si1–Co(s)": [2.34], "Si1–Si(s)": [2.68, 2.76]}, "own_bonds_Å": {"Si1–H2": 1.53, "Si1–H3": 1.52, "Si1–Si4": 2.36, "Si4–H5": 1.5, "Si4–H6": 1.51, "Si4–Si7": 2.35, "Si7–H8": 1.5, "Si7–H9": 1.5, "Si7–H10": 1.5}, "bader_charge_e": -0.22, "bader_charges_e": {"Si1": 1.38, "Si4": 1.18, "Si7": 1.78}, "work_function_eV": {"the_layer_alone": 2.35, "with_it": 2.98}, "wavenumbers_cm-1": "40 57 77 91 115 134 182 232 372 392 401 424 464 497 614 649 696 723 849 880 903 918 920 1927 1995 2067 2109 2113 2119 2131", "to_the_nearest_spectators_Å": ["H5–H(l) 2.07", "H10–H(l) 2.52", "Si1–H(l) 2.89"], "structure_Å": "Si1 0.00 0.00 1.70; H2 -1.10 -0.72 2.49; H3 -0.55 1.41 1.82; Si4 1.37 0.04 3.62; H5 2.78 0.53 3.52; H6 1.44 -1.29 4.34; Si7 0.27 1.52 5.07; H8 -1.21 1.27 5.06; H9 0.72 1.46 6.50; H10 0.47 2.94 4.61; Co(s) 0.48 -0.66 -0.49; Si(s) -1.77 -0.71 -0.18; Si(s) 1.64 1.27 -0.11; H(l) 4.69 1.11 2.95; H(l) -1.11 3.72 2.80; H(l) -0.53 -2.83 1.91"}, "notes": ["Some of the clean face's values are from a cell of another width."], "doubts": ["Some of these results are doubtful; see the notes after them."], "notes_on_the_results": {"doubts": ["SiH3SiH2SiH2* on the clean face has a pose 0.38 eV lower in rev-vdW-DF2 that counts as broken, though its Si–H distance is only 2.06 Å, so its energy depends on where a bond is taken to end.", "In rev-vdW-DF2 2 of 4 starts of SiH3SiH2SiH2* on the clean face didn't stay as they were. The lowest of those became SiH3SiHSiH2* + H*, 0.38 eV below the given state, which may be short-lived."]}, "run_times": ["a search for a fragment's layers with the learned potential PET-MAD (249 atoms): 7,604 s on 16 vCPUs (AMD EPYC).", "anneals by molecular dynamics, and relaxations with a learned potential, and not DFT (204 atoms): 134 s on one shared H100.", "relaxations with a learned potential, and not DFT, 2 runs (204 to 214 atoms): 2 to 3 s each on one shared H100.", "rev-vdW-DF2 relaxation of a slab in our DFT code, 8 runs (204 to 214 atoms): 252 to 1,042 s each on 16 vCPUs (AMD EPYC, Intel Xeon).", "rev-vdW-DF2 single point on a slab in our DFT code, with a search for lower electronic states, 2 runs (204 to 214 atoms): 335 to 492 s each on 32 vCPUs (AMD EPYC, Intel Xeon).", "a search for a fragment's poses with the learned potential PET-MAD (154 atoms): 644 s on 16 vCPUs (AMD EPYC).", "a search for a fragment's poses among spectators with the learned potential PET-MAD (214 atoms): 1,646 s on 16 vCPUs (AMD EPYC).", "r²SCAN+rVV10 single point on a slab in our DFT code, with a search for lower electronic states, 2 runs (204 to 214 atoms): 240 to 687 s each on 32 vCPUs (AMD EPYC, Intel Xeon).", "optB88-vdW single point on a slab in our DFT code, with a search for lower electronic states, 2 runs (204 to 214 atoms): 76 to 82 s each on 32 vCPUs (AMD EPYC, Intel Xeon).", "RPBE single point on a slab in our DFT code, with a search for lower electronic states, 2 runs (204 to 214 atoms): 69 to 142 s each on 32 vCPUs (Intel Xeon).", "rev-vdW-DF2 single point on a slab in our DFT code, with a search for lower electronic states (204 atoms): 116 s on 16 vCPUs (Intel Xeon).", "rev-vdW-DF2 force constants of an adsorbate by finite differences in our DFT code, 2 runs (214 atoms): 786 to 1,014 s each on 16 vCPUs (AMD EPYC)."]}